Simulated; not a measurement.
{"formula": "La3Pd2AgIn3", "space_group": "P-62m", "property": "relaxed structure and formation energy", "method": {"name": "r²SCAN", "program": "dft", "known_error": "On alloys and other crystals with few anions or none in our tests, it missed measured formation enthalpies by 0.05 eV per atom and volumes by 1.5% on average. Its competing phases and elements may have used any of our builds. Put on one zero, their energies agreed within 0.13 meV per atom in nine of ten, but about one magnetic run in fifty ended in another state."}, "notes": ["A learned potential took the relaxation's first steps, and DFT finished it. No distortion of lower symmetry was looked for, except any that an order of spins or orbitals brings, so the crystal may be unstable against one.", "The hull is built from a list of measured and predicted phases of these elements, in the same method. Most of those were relaxed by a learned potential and then loosely by DFT, which in a few left the potential's cell as it was.", "In our tests the cohesive energies of 22 transition metals missed by 0.4 eV per atom on average, and a compound carries its elements' errors in proportion.", "The states at the Fermi level are averaged over about 0.1 eV.", "The formation energy is relative to double hcp La, fcc Pd (ferromagnetic in r²SCAN, unlike the real metal; the moments lower that metal by about 10 meV per Pd atom), fcc Ag and tetragonal In.", "Our list of phases has no other structure of this formula, so none was compared."], "values": {"formation_energy_eV_per_atom": -0.775, "energy_above_hull_meV_per_atom": 0, "cohesive_energy_eV_per_atom": 4.12, "band_gap_eV": 0.0, "states_at_fermi_level_per_eV_per_atom": 0.58, "unenhanced_sommerfeld_coefficient_mJ_per_K2_per_mol_of_atoms": 1.36, "density_g_per_cm3": 8.07, "volume_Å3_per_atom": 24.74, "magnetic_order": "none", "dimensions_of_bonding": 3, "is_polar": false, "nearest_neighbours_Å": {"Ag–In": 2.87, "Pd–In": 3.0, "La–Pd": 3.14}, "neighbours": {"La": "4 Pd at 3.14 Å, 1 Ag at 3.30 Å and 6 In (2 at 3.32 and 4 at 3.54 Å)", "Pd": "3 In at 3.00 Å and 6 La at 3.14 Å", "Ag": "6 In at 2.87 Å and 3 La at 3.30 Å", "In": "2 Ag at 2.87 Å, 2 Pd at 3.00 Å, 6 La (2 at 3.32 and 4 at 3.54 Å) and 2 In at 3.46 Å"}, "lowest_mixture_of_other_formulas": [{"formula": "LaPdIn", "space_group": "P-62m", "share_of_atoms": 0.667, "formation_energy_eV_per_atom": -0.886, "structure_is_from": "OQMD"}, {"formula": "LaAgIn", "space_group": "Imm2", "share_of_atoms": 0.333, "formation_energy_eV_per_atom": -0.546, "structure_is_from": "Alexandria"}], "energy_above_that_mixture_meV_per_atom": -2}, "structure": {"cell": {"a": 7.889, "c": 4.131}, "sites": [["La", "3f", 0.4178, 0, 0], ["Pd", "2d", "1/3", "2/3", 0.5], ["Ag", "1a", 0, 0, 0], ["In", "3g", 0.7466, 0, 0.5]], "relaxed_in": "r²SCAN", "before_relaxation": {"source": "a calculated one from the Open Quantum Materials Database", "space_group": "P-62m", "cell": {"a": 7.835, "c": 4.202}, "sites": [["La", "3f", 0.4188, 0, 0], ["Pd", "2d", "1/3", "2/3", 0.5], ["Ag", "1a", 0, 0, 0], ["In", "3g", 0.747, 0, 0.5]]}}, "notes_on_the_results": {"notes": ["The relaxed crystal is itself among the listed phases, one from OQMD.", "No lower state came from starting with parallel or opposed spins."]}, "run_times": {"relaxation_and_ground_state": ["The learned potential PET-MAD, first guess at the structure, which DFT may not use (9 atoms): 11 s on 4 vCPUs (Intel Xeon).", "r²SCAN single point, 10 runs (9 atoms): from 11 s (225 k-points, light settings) to 40 s (225 k-points, spin-polarised, light settings) on 4 vCPUs (AMD EPYC), summing to 3.8 min.", "r²SCAN single point, 4 runs (18 atoms, spin-polarised, light settings): from 16 s (5×5×5 k-mesh) to 36 s (180 k-points) on 16 vCPUs (AMD EPYC), summing to 2.0 min.", "r²SCAN relaxation (9 atoms, 225 k-points, 6 steps): 35 s on 4 vCPUs (AMD EPYC).", "r²SCAN relaxation (9 atoms, 588 k-points, 8 steps): 28 s on 16 vCPUs (AMD EPYC).", "r²SCAN single point with band energies (9 atoms, 250 k-points, bands at 120 k-points): 17 s on 16 vCPUs (AMD EPYC).", "Together these used 62 vCPU-minutes."]}}